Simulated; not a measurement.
{"formula": "Sr2YVO6", "space_group": "C2/m", "property": "effective masses", "method": {"name": "r²SCAN without spin–orbit coupling or phonons, as the bare bands' conductivity masses, averaged over each edge's carriers at 300 K", "program": "The DFT code and BoltzTraP2 26.3.1", "known_error": "In our tests against HSE06 with spin–orbit coupling, r²SCAN's mean masses were 8% off for the electrons of 12 semiconductors and 13% off for the holes of nine, which were mostly too light."}, "notes": ["A carrier's mass is the harmonic mean over directions.", "The distance to the next band is the least at one k-point, among the states within 0.1 eV of the edge.", "Coordinates of k are in the reciprocal axes of the conventional cell.", "The remaining notes are on the crystal's structure and ground state.", "The gap in r²SCAN is typically 20 to 30% too narrow, by our tests."], "values": {"electron_mass_mₑ": 1.2, "electron_masses_by_direction_mₑ": {"along b": 0.91, "at 4° from c": 1.0, "at 4° from the normal to the bc plane": 2.3}, "electron_density_of_states_mass_mₑ": 2.0, "effective_density_of_conduction_states_at_300_K_per_cm3": 7.2e+19, "conduction_bottom_at": "zone-boundary point k = (1, 0, 0)", "distance_to_the_next_conduction_band_eV": 0.41, "hole_mass_mₑ": 2.8, "hole_masses_by_direction_mₑ": {"along b": 2.1, "at 2° from c": 2.2, "at 2° from the normal to the bc plane": 6.6}, "hole_density_of_states_mass_mₑ": 5.8, "effective_density_of_valence_states_at_300_K_per_cm3": 3.5e+20, "valence_top_at": "zone-boundary point k = (1, 0, 0)", "distance_to_the_next_valence_band_eV": 0.1}, "structure": {"cell": {"a": 9.828, "b": 5.697, "c": 5.76, "beta": 125.08}, "sites": [["Sr", "4i", 0.2473, 0, 0.7393], ["Y", "2a", 0, 0, 0], ["V", "2d", 0, 0.5, 0.5], ["O", "4i", 0.2721, 0, 0.201], ["O", "8j", 0.039, 0.2677, 0.3118]], "relaxed_in": "r²SCAN", "starting_structure": "a calculated one from the Alexandria database"}, "ground_state": {"method": "r²SCAN", "program": "dft", "energy_above_hull_meV_per_atom": 117, "magnetic_order": "none"}, "run_times": {"this_property": ["r²SCAN single point with band energies (10 atoms, 4×4×4 k-mesh, bands at 113 k-points): 13 s on 4 vCPUs (AMD EPYC).", "r²SCAN single point with band energies, 4 runs (10 atoms, 4×4×4 k-mesh): from 7 s (bands at 283 k-points) to 9 s (bands at 320 k-points) on 16 vCPUs (AMD EPYC), summing to 33 s.", "BoltzTraP2, band interpolation and Boltzmann transport (10 atoms, 9 bands, 632 irreducible k-points): 13 s on 4 vCPUs (AMD EPYC).", "Together these used 11 vCPU-minutes."]}}